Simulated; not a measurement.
{"material": "GaN with Li on 2.08% of the cation sites and Hf on 4.17% of the cation sites, stress-free", "series": ["GaN with 1 Li on cation sites and 2 X on cation sites, in a cell of 48 formula units, stress-free: the element X changes", "GaN with n Li on cation sites and 2n Hf on cation sites, in a cell of 48 formula units, stress-free: the number n changes"], "method": "Plane-wave PAW DFT in our DFT code, with static nuclei, in a neutral periodic cell of 48 formula units, Ga45Hf2LiN48. Structures were searched with the learned potential PET-MAD, which also proposed the steps, and relaxed on r²SCAN+rVV10's forces at the k-point (¼, ¼, ¼). Values in r²SCAN, PBEsol and LDA are each relaxed again in that functional, on its own lattice, and HSE06's are single points on the r²SCAN+rVV10 structures. Energies, gaps and charges are taken on four k-points that include Γ, after a search for lower electronic states, which also tries spin in the main method, and in the others if the gap is narrow. A gap is between the last filled and the first empty level there, a defect's included. The smooth cutoff is centred at 570 eV, or 510 eV in HSE06. The cell's size and c/a are free, and it keeps its hexagonal or cubic shape. The cations are in one fixed quasi-random arrangement. Coordinations are Hoppe's effective ones, with their weighted bond lengths. The layered structure is the wurtzite's own cell, relaxed with each column's mean buckling held at zero, so it needn't be a minimum. Rock salt and zinc blende have a quasi-random arrangement of their own. Two cells' levels are lined up by the mean electrostatic potential at their N atoms. There is no vibrational, surface or interface energy.", "known_errors": ["The checks against measurements give mean differences, for r²SCAN+rVV10 unless another method is named. Our marks were set beforehand. A value's is in brackets, and changes between compositions or stresses have to be within 50% of their size, with 80% going the right way.", "The lattice constant a, against AlScN and GaScN films: 0.8% off on 13 values (mark 1%); the changes are 31% off; 9 of 9 go the right way. This met our marks.", "The ratio c/a, against AlScN, AlBN, GaScN and ZnMgO films: 0.9% off on 20 values (mark 1.5%); the changes are 33% off; 12 of 12 go the right way. This met our marks.", "The HSE06 gap, against AlScN, AlBN, AlYN and ZnMgO films: 12% off on 13 values (mark 10%); the changes are 39% off; 7 of 8 go the right way. This missed our marks.", "The dopant's share past which rock salt is lower than wurtzite, against where it first appears in films: 33% off on 4 values (mark 25%). This missed our marks. It's 49% against 35 to 40% in AlScN, 37% against 58% in ZnMgO, and 19% against 30% in AlCrN.", "Other dopants weren't checked, nor the effects of vacancies or strain.", "VASP's r²SCAN+rVV10 differs by 1% on 7 energies (of 339 meV per formula unit on average).", "In undoped crystals, on 33 energies (of 350 meV per formula unit on average), the differences from the RPA are 3% for r²SCAN+rVV10, 5% for r²SCAN, 9% for PBEsol, 6% for LDA and 4% for HSE06.", "A doped cell's stress-free phases are searched twice, the second time harder. So a lower form may remain.", "Another quasi-random arrangement of the dopants changed 36 energies between phases by 5% on average, and 27 meV per formula unit at most."], "energy_over_the_wurtzite_phase_meV_per_formula_unit": {"layered hexagonal (held flat)": {"r²SCAN+rVV10": 414.1, "r²SCAN": 420.2, "PBEsol": 393.4, "LDA": 408.4, "HSE06": 414.3, "methods_agree_on_the_sign": "yes"}, "rock salt": {"r²SCAN+rVV10": 771.2, "r²SCAN": 826.5, "PBEsol": 740.0, "LDA": 755.4, "HSE06": 832.4, "methods_agree_on_the_sign": "yes"}, "zinc blende": {"r²SCAN+rVV10": 24.6, "r²SCAN": 24.8, "PBEsol": 21.5, "LDA": 20.9, "HSE06": 30.2, "methods_agree_on_the_sign": "yes"}}, "lowest_of_these": {"r²SCAN+rVV10": "wurtzite", "r²SCAN": "wurtzite", "PBEsol": "wurtzite", "LDA": "wurtzite", "HSE06": "wurtzite"}, "changes": {"from": "GaN, stress-free", "the layered hexagonal (held flat) phase's energy over the wurtzite phase's, in meV per formula unit": {"r²SCAN+rVV10": -76.1, "r²SCAN": -75.2, "PBEsol": -74.7, "LDA": -78.6, "HSE06": -75.4, "methods_agree_on_the_sign": "yes"}, "the rock salt phase's energy over the wurtzite phase's, in meV per formula unit": {"r²SCAN+rVV10": -120.1, "r²SCAN": -120.6, "PBEsol": -120.5, "LDA": -125.2, "HSE06": -122.7, "methods_agree_on_the_sign": "yes"}, "the zinc blende phase's energy over the wurtzite phase's, in meV per formula unit": {"r²SCAN+rVV10": 10.9, "r²SCAN": 10.8, "PBEsol": 9.9, "LDA": 10.1, "HSE06": 11.3, "methods_agree_on_the_sign": "yes"}, "the wurtzite phase's gap, in eV": {"r²SCAN+rVV10": -0.46, "r²SCAN": -0.46, "PBEsol": -0.45, "LDA": -0.47, "HSE06": -0.45, "methods_agree_on_the_sign": "yes"}, "the wurtzite phase's last filled and first empty levels, in eV": {"HSE06": [0.38, -0.08]}}, "phases": {"wurtzite": {"search": "PET-MAD relaxed 51 starts, of which 51 kept this phase, and r²SCAN+rVV10 refined 2.", "r²SCAN+rVV10": {"a_A": 3.195, "c_A": 5.182, "c_over_a": 1.622, "mean_u": 0.3778, "least_and_most_buckling_of_a_column_A": [0.57, 0.66], "volume_per_cation_site_A3": 22.91, "by_element": {"Ga": {"coordination": 4.0, "bond_A": 1.946, "bader_charge_e": 1.66}, "Hf": {"coordination": 4.0, "bond_A": 2.035, "bader_charge_e": 2.34}, "Li": {"coordination": 4.0, "bond_A": 2.026, "bader_charge_e": 0.87}, "N": {"coordination": 4.0, "bond_A": 1.951, "bader_charge_e": -1.68}}}, "r²SCAN": {"a_A": 3.202, "c_A": 5.194}, "PBEsol": {"a_A": 3.2, "c_A": 5.193}, "LDA": {"a_A": 3.171, "c_A": 5.148}, "gap_eV": {"r²SCAN+rVV10": 1.91, "r²SCAN": 1.9, "PBEsol": 1.44, "LDA": 1.66, "HSE06": 2.81}}, "layered hexagonal (held flat)": {"r²SCAN+rVV10": {"a_A": 3.32, "c_A": 4.698, "c_over_a": 1.415, "mean_u": 0.5, "least_and_most_buckling_of_a_column_A": [0.0, 0.0], "volume_per_cation_site_A3": 22.42, "by_element": {"Ga": {"coordination": 3.5, "bond_A": 1.942, "bader_charge_e": 1.7}, "Hf": {"coordination": 4.4, "bond_A": 2.072, "bader_charge_e": 2.38}, "Li": {"coordination": 3.4, "bond_A": 2.016, "bader_charge_e": 0.88}, "N": {"coordination": 3.6, "bond_A": 1.948, "bader_charge_e": -1.71}}}, "r²SCAN": {"a_A": 3.32, "c_A": 4.741}, "PBEsol": {"a_A": 3.326, "c_A": 4.712}, "LDA": {"a_A": 3.297, "c_A": 4.663}, "gap_eV": {"r²SCAN+rVV10": 1.79, "r²SCAN": 1.76, "PBEsol": 1.32, "LDA": 1.57, "HSE06": 2.62}, "last_filled_and_first_empty_levels'_shifts_from_the_wurtzite_phase_eV": {"HSE06": [0.18, -0.01]}}, "rock salt": {"search": "PET-MAD relaxed 51 starts, of which 51 kept this phase, and r²SCAN+rVV10 refined 2.", "r²SCAN+rVV10": {"a_A": 4.231, "volume_per_cation_site_A3": 18.94, "by_element": {"Ga": {"coordination": 5.9, "bond_A": 2.107, "bader_charge_e": 1.75}, "Li": {"coordination": 6.0, "bond_A": 2.22, "bader_charge_e": 0.89}, "Hf": {"coordination": 6.0, "bond_A": 2.158, "bader_charge_e": 2.45}, "N": {"coordination": 5.9, "bond_A": 2.112, "bader_charge_e": -1.76}}}, "r²SCAN": {"a_A": 4.24}, "PBEsol": {"a_A": 4.241}, "LDA": {"a_A": 4.203}, "gap_eV": {"r²SCAN+rVV10": 1.06, "r²SCAN": 1.04, "PBEsol": 0.45, "LDA": 0.48, "HSE06": 1.86}, "last_filled_and_first_empty_levels'_shifts_from_the_wurtzite_phase_eV": {"HSE06": [-0.22, -1.18]}}, "zinc blende": {"search": "PET-MAD relaxed 51 starts, of which 51 kept this phase, and r²SCAN+rVV10 refined 2.", "r²SCAN+rVV10": {"a_A": 4.51, "volume_per_cation_site_A3": 22.93, "by_element": {"Ga": {"coordination": 4.0, "bond_A": 1.946, "bader_charge_e": 1.65}, "Li": {"coordination": 4.0, "bond_A": 2.028, "bader_charge_e": 0.87}, "Hf": {"coordination": 4.0, "bond_A": 2.033, "bader_charge_e": 2.32}, "N": {"coordination": 4.0, "bond_A": 1.951, "bader_charge_e": -1.66}}}, "r²SCAN": {"a_A": 4.52}, "PBEsol": {"a_A": 4.518}, "LDA": {"a_A": 4.476}, "gap_eV": {"r²SCAN+rVV10": 1.77, "r²SCAN": 1.76, "PBEsol": 1.32, "LDA": 1.53, "HSE06": 2.64}, "last_filled_and_first_empty_levels'_shifts_from_the_wurtzite_phase_eV": {"HSE06": [-0.04, -0.2]}}}, "r²SCAN+rVV10_structure_of_the_wurtzite_phase": {"cell_A": [[9.586, 0.0, 0.0], [0.0, 11.068, 0.0], [0.0, 0.0, 10.365]], "fractional_positions": {"Ga": "0.9986 0.0002 0.0015; 0.1652 0.2506 0.0009; 0.0002 0.1666 0.2501; 0.1652 0.4185 0.2492; 0.9955 0.0001 0.5001; 0.1635 0.2547 0.5007; 0.9997 0.1668 0.7510; 0.1624 0.4179 0.7515; 0.9992 0.5009 0.0011; 0.1657 0.7481 0.0021; 0.9947 0.6675 0.2484; 0.1626 0.9131 0.2443; 0.9978 0.5005 0.4989; 0.1629 0.7451 0.4994; 0.9989 0.6669 0.7508; 0.1625 0.9150 0.7544; 0.3338 0.9984 0.0036; 0.5011 0.2487 0.0042; 0.3318 0.1696 0.2456; 0.5035 0.4195 0.2496; 0.5034 0.2513 0.4956; 0.3303 0.1645 0.7548; 0.3310 0.5019 0.0040; 0.5011 0.7486 0.0042; 0.3367 0.6691 0.2485; 0.5043 0.9112 0.2446; 0.3305 0.5028 0.4947; 0.5057 0.7441 0.4981; 0.3309 0.6717 0.7512; 0.5028 0.9145 0.7539; 0.6679 0.9996 0.0010; 0.8338 0.2508 0.0016; 0.6680 0.1660 0.2490; 0.8311 0.4173 0.2484; 0.6715 0.9989 0.4996; 0.8336 0.2504 0.4996; 0.6702 0.1622 0.7514; 0.8374 0.4164 0.7515; 0.6699 0.5029 0.0076; 0.8332 0.7502 0.0046; 0.8334 0.9130 0.2481; 0.6716 0.5050 0.4928; 0.8309 0.7488 0.4973; 0.6702 0.6710 0.7498; 0.8349 0.9160 0.7511", "Hf": "0.3330 0.9989 0.4951; 0.5003 0.4172 0.7458", "Li": "0.6675 0.6672 0.2487", "N": "0.0002 0.0020 0.1889; 0.1655 0.2517 0.1886; 0.0010 0.1667 0.4397; 0.1650 0.4183 0.4382; 0.0007 0.0011 0.6887; 0.1674 0.2507 0.6897; 0.0000 0.1669 0.9386; 0.1666 0.4168 0.9391; 0.9996 0.4995 0.1885; 0.1659 0.7473 0.1891; 0.9984 0.6651 0.4384; 0.1582 0.9120 0.4355; 0.9999 0.5003 0.6878; 0.1648 0.7514 0.6882; 0.0000 0.6661 0.9376; 0.1663 0.9163 0.9415; 0.3323 0.0009 0.1944; 0.4997 0.2493 0.1911; 0.3321 0.1748 0.4364; 0.5004 0.4183 0.4433; 0.3321 0.9981 0.6930; 0.4997 0.2406 0.6863; 0.3331 0.1663 0.9417; 0.4989 0.4166 0.9419; 0.3331 0.4997 0.1910; 0.4936 0.7522 0.1856; 0.3327 0.6686 0.4386; 0.5078 0.9130 0.4365; 0.3251 0.5050 0.6854; 0.4992 0.7503 0.6894; 0.3327 0.6662 0.9379; 0.5003 0.9174 0.9401; 0.6676 0.0007 0.1885; 0.8349 0.2482 0.1892; 0.6674 0.1657 0.4386; 0.8344 0.4146 0.4382; 0.6674 0.9982 0.6883; 0.8332 0.2497 0.6887; 0.6667 0.1671 0.9391; 0.8338 0.4164 0.9385; 0.6674 0.4923 0.1885; 0.8400 0.7539 0.1861; 0.6686 0.6670 0.4446; 0.8341 0.9169 0.4380; 0.6752 0.5030 0.6870; 0.8361 0.7521 0.6884; 0.6671 0.6667 0.9373; 0.8334 0.9176 0.9378"}}, "run_times": ["one phase's search with PET-MAD, and its r²SCAN+rVV10 relaxations in our DFT code, 6 runs (96 atoms): 94 to 169 s each on 8 vCPUs (AMD EPYC, AMD EPYC 9755, Intel Xeon).", "one route's r²SCAN+rVV10 relaxations and elastic bands in our DFT code, with starts and steps from PET-MAD (96 atoms): 726 s on 8 vCPUs (AMD EPYC 9755).", "r²SCAN+rVV10 single points in our DFT code, with a search for lower electronic states and Bader charges (96 atoms): 1,130 s on 8 vCPUs (AMD EPYC 9755).", "the phases, bands and saddle relaxed again in r²SCAN, in our DFT code, with steps from PET-MAD (96 atoms): 614 s on 8 vCPUs (AMD EPYC 9755).", "r²SCAN single points in our DFT code, with a search for lower electronic states (96 atoms): 400 s on 8 vCPUs (AMD EPYC 9755).", "the phases, bands and saddle relaxed again in PBEsol, in our DFT code, with steps from PET-MAD (96 atoms): 364 s on 8 vCPUs (AMD EPYC 9755).", "PBEsol single points in our DFT code, with a search for lower electronic states (96 atoms): 201 s on 8 vCPUs (AMD EPYC 9755).", "the phases, bands and saddle relaxed again in LDA, in our DFT code, with steps from PET-MAD (96 atoms): 432 s on 8 vCPUs (AMD EPYC 9755).", "LDA single points in our DFT code, with a search for lower electronic states (96 atoms): 214 s on 8 vCPUs (AMD EPYC 9755).", "HSE06 single points in our DFT code, with a search for lower electronic states (96 atoms): 62 s on one H100."]}